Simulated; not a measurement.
{"formula": "CrVS4", "space_group": "C2", "property": "effective masses", "method": {"name": "r²SCAN+rVV10 without spin–orbit coupling or phonons, as the bare bands' conductivity masses, averaged over each edge's carriers at 300 K", "program": "The DFT code and BoltzTraP2 26.3.1", "known_error": "We have no test on magnets, whose masses depend strongly on the functional."}, "notes": ["The layers lie in the bc plane.", "A carrier's mass is the harmonic mean over directions.", "The distance to the next band is the least at one k-point, among the states within 0.1 eV of the edge.", "A density-of-states mass is that of one band with both spins which would hold as many carriers.", "The moments are held in their order, which a real crystal may have lost at 300 K. Another order, even of nearly the same energy, can halve or double a heavy mass.", "Coordinates of k are in the reciprocal axes of the conventional cell.", "The remaining notes are on the crystal's structure and ground state.", "r²SCAN+rVV10 can choose the wrong magnetic order, or give one to a crystal that really has none."], "caution": "Some of these results are doubtful; see the notes after them.", "structure": {"cell": {"a": 11.877, "b": 3.343, "c": 5.675, "beta": 99.74}, "sites": [["Cr", "2a", 0, 0, 0], ["V", "2b", 0, 0.3909, 0.5], ["S", "4c", 0.1152, 0.4951, 0.8668], ["S", "4c", 0.1217, 0.9711, 0.3765]], "relaxed_in": "r²SCAN+rVV10", "starting_structure": "a calculated one from the Alexandria database"}, "values": {"electron_mass_mₑ": 2.9, "electron_masses_by_direction_mₑ": {"along c": 1.5, "along b": 3.2, "normal to the bc plane": 31}, "electron_mass_within_layers_mₑ": 2.0, "electron_density_of_states_mass_mₑ": 6.5, "effective_density_of_conduction_states_at_300_K_per_cm3": 4.2e+20, "conduction_bottom_at": "near k = (0.11, 0.5, −0.35)", "distance_to_the_next_conduction_band_of_its_spin_eV": 0.06, "distance_to_the_conduction_bottom_of_the_other_spin_eV": 0.04, "hole_mass_mₑ": 1.3, "hole_masses_by_direction_mₑ": {"at 15° from a": 0.68, "along b": 2.6, "at 15° from the normal to the ab plane": 2.6}, "hole_mass_within_layers_mₑ": 2.1, "hole_density_of_states_mass_mₑ": 1.4, "effective_density_of_valence_states_at_300_K_per_cm3": 4.3e+19, "valence_top_at": "Γ", "distance_to_the_next_valence_band_of_its_spin_eV": 0.28, "distance_to_the_valence_top_of_the_other_spin_eV": 0.16}, "ground_state": {"method": "r²SCAN+rVV10", "program": "dft", "energy_above_hull_meV_per_atom": 70, "magnetic_order": "ferromagnetic", "kind_of_order_is_decided_in_this_method": false}, "notes_on_the_results": {"notes": ["The conduction band comes within 0.02 eV of its bottom at a point near k = (0.28, 0.5, −0.35) too.", "HSE06 puts the conduction bottom near k = (0.86, 0, 0.23), so the electrons' masses may differ from these.", "The gap of these bands, 0.27 eV, is well under HSE06's, 0.67, but HSE06 can overstate the gaps of such compounds, so either may be the nearer.", "The real crystal may be a metal, without these band edges.", "A check of the slopes at some points suggests that the interpolation makes the electrons about 7% too light.", "The remaining notes are on the crystal's structure and ground state.", "The crystal's relaxation began in space group C2/m with 6 atoms in the primitive cell, and didn't keep that symmetry.", "The magnetic order is undecided, since an order that lay near or below parallel spins in rougher runs has no final run on this structure.", "Calculated moments can open a gap as narrow as this crystal's in one that is really a metal, as r²SCAN's do in TaSe₂, though a real gap may also be wider."]}, "run_times": {"this_property": ["r²SCAN+rVV10 single point with band energies, 6 runs (6 atoms, 330 k-points, spin-polarised): from 14 s (bands at 2 k-points) to 23 s (bands at 299 k-points) on 16 vCPUs (AMD EPYC), summing to 1.9 min.", "BoltzTraP2, band interpolation and Boltzmann transport (6 atoms, 9 bands, 772 irreducible k-points): 24 s on 4 vCPUs (AMD EPYC).", "Together these used 31 vCPU-minutes."]}}